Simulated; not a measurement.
{"material": "amorphous SiO₂/largely crystalline HfO₂ with an oxide layer of 50% Al and 50% Ra", "family": "dipole layers between amorphous silica and largely crystalline hafnia", "design": {"dopant": "Ra", "codopant": "Al", "share": 50}, "added_cations_1e14_per_cm2": {"Al": 3.63, "Ra": 3.63}, "method": "Learned potentials made this structure. NEP89 quenched the two films, and PET-MAD relaxed them, and then, with every mass set to 25 u, melted the middle of the stack at 5000 K, held it at 3200 K for 4.5 ps, cooled it to 1400 K in 9 ps and then to 100 K, and relaxed it. r²SCAN at 500 eV (PAW, Γ point, dipole correction) then relaxed it for up to 12 steps, towards 0.12 eV/Å. Atoms tagged 0 stayed where the potentials put them, and those tagged 2 moved as one body. The undoped stacks' and crystalline oxides' values were calculated beforehand in the DFT code, with the same PAW files. A threshold shift is the vacuum step of a blank, which is the same stack with a layer of HfO₂, less this stack's.", "check_against_measurements": "This method missed its check: for six elements, differences between mean shifts were 0.32 V off, where 0.25 was allowed and predicting no change gives 0.44. That supports a large change's direction, and not its size. The other quantities are unchecked. Measured with Al alone, in other stacks: +40 mV for each 10¹⁴/cm² (Suarez-Segovia et al., IEEE Electron Device Letters), and +0.12 V for 0.56 nm of its oxide (Zheng et al., IEEE Transactions on Electron Devices, 2022). No measured shift was compared for Ra.", "limits": "There is no silicon channel, gate metal or fixed charge, and the layer was put at the interface by hand. The potentials have no explicit long-range electrostatics. PET-MAD's energies favour large dipoles more than r²SCAN's do, so it probably exaggerates differences between layers. The slab's free faces can set its gap. The melt's height is fixed by an assumed volume for each oxide, which the added thickness mostly repeats.", "note": "This is one small glass. Its step scatters from glass to glass by 0.6 to 1.2 V, depending on the layer, so only the mean of many is a prediction. A state's shares are as the DFT code divides it among the atoms, and another division would give other shares.", "zero_of_the_shifts": "The blank only adds HfO₂ to HfO₂, which should shift nothing, yet its vacuum step lies 0.26 ± 0.05 V from that of the stack with no layer, for an unknown cause. So the zero of these shifts is unsure by about that much, and those from the blank were mostly more negative than the measured ones.", "threshold_shift_of_all_cells_V": {"mean": -0.494, "standard_error": 0.077, "cells": 127, "mean_from_the_stack_with_no_layer": -0.227}, "r2SCAN": {"vacuum_step_hafnia_less_silica_eV": -1.254, "slab_gap_eV": 3.924, "highest_filled_state_shares": {"O": 0.93, "Si": 0.0, "Hf": 0.07, "Al": 0.0, "Ra": 0.0}, "lowest_empty_state_shares": {"O": 0.43, "Si": 0.0, "Hf": 0.56, "Al": 0.0, "Ra": 0.0}, "threshold_shift_V": -0.161, "largest_force_left_eV_per_angstrom": 0.102, "dopants": {"Al": {"effective_coordination_number": 3.9, "oxygen_bond_angstrom": 1.758, "share_of_its_oxygens_on_Si": 0.57, "share_of_its_oxygens_on_Hf": 0.36}, "Ra": {"effective_coordination_number": 5.52, "oxygen_bond_angstrom": 2.83, "share_of_its_oxygens_on_Si": 0.5, "share_of_its_oxygens_on_Hf": 0.55}}, "Si_O_Si_bridges": 42, "oxygens_on_one_Si": 12, "O_O_bonds": 0}, "structure_from_the_learned_potentials": {"cell_angstrom": [10.5, 10.5, 29.0], "elements": "O O O O O Si Si O Si Si Si O Si Si O O O Si O Si Si O O Si Si Si O O O O O Si O O O O O O O O Si O O O Si O O O O O O O O Si O O O Si Si O Si Si Si O Si O Si O O O O O Hf O O O Hf O Hf O O O O O O O Hf O O O Hf Hf O O O O Hf O O O O O O Hf Hf O Hf O Hf O O Hf O O Hf Hf O O Hf O Hf O Hf O Hf O Hf O O Hf O Hf O O Hf O O O O O O O Hf Hf Al Al O O O Ra O O Ra Al Ra O O O Ra O Al O", "tags": "101011000000111100101101001100010011001110100001010111001011010010110110211222221212112212212221212111111112222111222112211211122212121221211211111111111111111111", "positions_angstrom": [[9.545, 7.38, 9.984], [6.463, 9.793, 5.128], [8.858, 9.005, 11.831], [7.145, 3.904, 5.509], [5.914, 1.81, 13.366], [9.294, 0.831, 8.867], [5.062, 9.721, 5.966], [4.737, 3.018, 6.052], [2.286, 0.317, 6.046], [1.471, 7.931, 7.315], [6.609, 5.971, 8.402], [3.157, 4.156, 7.782], [3.001, 0.702, 14.918], [2.892, 6.097, 14.167], [1.486, 8.21, 8.902], [3.336, 1.245, 13.392], [5.326, 6.929, 8.027], [5.747, 4.28, 6.244], [1.723, 5.37, 15.02], [3.699, 2.698, 7.242], [10.013, 8.809, 10.659], [4.559, 1.948, 11.123], [3.79, 0.089, 5.41], [4.726, 1.125, 12.536], [8.681, 3.822, 6.077], [6.807, 9.943, 8.396], [9.845, 10.04, 9.643], [2.619, 6.268, 12.553], [4.597, 8.189, 5.857], [6.177, 4.528, 7.795], [0.676, 4.201, 8.421], [3.611, 1.683, 9.821], [8.748, 3.639, 7.697], [8.982, 10.395, 5.189], [1.478, 0.153, 14.999], [7.104, 6.015, 9.938], [1.889, 9.407, 6.758], [8.011, 6.479, 7.681], [9.728, 2.204, 9.619], [7.657, 0.742, 8.877], [2.179, 4.242, 9.074], [4.516, 2.015, 8.461], [4.926, 10.068, 12.002], [9.978, 0.842, 7.405], [9.97, 1.032, 5.79], [5.452, 10.163, 7.506], [8.366, 7.775, 5.366], [2.442, 2.854, 9.9], [2.732, 6.909, 7.063], [3.778, 7.992, 10.73], [0.962, 0.732, 5.182], [2.812, 7.638, 14.76], [3.001, 0.175, 9.877], [3.407, 6.219, 11.109], [9.45, 2.54, 5.43], [2.49, 1.681, 6.92], [8.379, 6.463, 12.103], [7.912, 9.303, 5.707], [7.757, 7.982, 12.454], [6.176, 9.213, 9.728], [9.066, 6.73, 6.421], [8.642, 6.144, 10.487], [4.341, 6.862, 6.717], [4.889, 5.607, 5.812], [5.27, 8.84, 11.03], [9.337, 5.275, 5.739], [9.742, 3.691, 8.972], [6.248, 7.872, 11.88], [0.046, 7.358, 6.751], [2.396, 5.592, 9.98], [9.287, 4.695, 10.192], [7.828, 9.237, 7.341], [9.658, 9.343, 22.332], [4.572, 5.888, 20.208], [8.774, 3.923, 17.787], [0.27, 0.593, 22.052], [6.989, 7.592, 23.423], [5.838, 2.343, 23.862], [4.398, 2.341, 22.342], [3.03, 9.334, 23.804], [7.046, 2.669, 19.662], [0.586, 5.843, 23.868], [9.86, 5.752, 20.206], [5.838, 5.846, 23.862], [1.808, 3.559, 17.684], [1.883, 6.24, 18.956], [6.99, 4.093, 23.428], [3.028, 5.837, 23.816], [9.946, 9.705, 20.172], [0.271, 4.091, 22.055], [9.655, 2.343, 22.334], [0.18, 7.377, 19.038], [2.992, 0.591, 21.857], [5.518, 4.091, 22.046], [3.029, 2.333, 23.821], [10.436, 8.81, 17.53], [9.656, 5.843, 22.331], [4.375, 9.181, 20.144], [0.586, 2.34, 23.872], [3.71, 6.188, 17.188], [4.18, 2.548, 20.136], [1.81, 8.597, 19.628], [4.984, 1.029, 17.984], [3.365, 2.25, 18.128], [8.521, 9.142, 17.771], [1.83, 1.044, 18.751], [8.114, 0.988, 19.761], [5.519, 7.589, 22.036], [4.401, 5.839, 22.341], [2.996, 7.579, 21.856], [8.277, 2.346, 23.8], [6.876, 7.286, 20.034], [6.628, 5.088, 16.077], [10.473, 6.152, 17.29], [1.738, 7.588, 23.441], [1.736, 4.088, 23.448], [8.246, 4.093, 21.843], [7.1, 5.342, 19.751], [1.835, 5.373, 17.075], [8.246, 0.597, 21.843], [6.986, 0.593, 23.425], [4.774, 3.769, 17.832], [1.393, 10.402, 20.192], [8.277, 9.343, 23.792], [8.776, 4.137, 19.72], [9.632, 2.304, 20.215], [5.31, 9.676, 18.401], [2.993, 4.08, 21.864], [0.587, 9.34, 23.869], [4.403, 9.339, 22.334], [6.774, 9.644, 16.674], [1.738, 0.589, 23.443], [8.717, 0.705, 17.894], [0.274, 7.593, 22.047], [5.417, 4.025, 19.651], [5.838, 9.343, 23.855], [8.278, 5.847, 23.795], [8.554, 7.556, 19.017], [8.248, 7.591, 21.84], [7.127, 9.664, 19.47], [5.702, 7.571, 18.519], [5.516, 0.593, 22.04], [8.608, 5.398, 16.443], [3.542, 7.383, 19.149], [3.912, 8.515, 15.809], [5.07, 5.844, 16.085], [8.301, 7.555, 16.32], [7.675, 8.404, 13.973], [3.661, 8.801, 17.538], [6.326, 2.087, 16.042], [3.202, 1.868, 16.064], [4.749, 5.445, 11.178], [0.091, 2.102, 16.365], [2.285, 9.103, 10.146], [0.248, 8.407, 14.604], [9.257, 4.321, 15.072], [5.382, 7.546, 15.567], [0.974, 8.894, 11.35], [6.286, 4.413, 12.738], [4.168, 10.096, 15.173], [6.928, 8.296, 15.53], [4.298, 5.341, 14.52]]}, "structure_after_r2SCAN": {"cell_angstrom": [10.5, 10.5, 29.0], "elements": "O O O O O Si Si O Si Si Si O Si Si O O O Si O Si Si O O Si Si Si O O O O O Si O O O O O O O O Si O O O Si O O O O O O O O Si O O O Si Si O Si Si Si O Si O Si O O O O O Hf O O O Hf O Hf O O O O O O O Hf O O O Hf Hf O O O O Hf O O O O O O Hf Hf O Hf O Hf O O Hf O O Hf Hf O O Hf O Hf O Hf O Hf O Hf O O Hf O Hf O O Hf O O O O O O O Hf Hf Al Al O O O Ra O O Ra Al Ra O O O Ra O Al O", "tags": "101011000000111100101101001100010011001110100001010111001011010010110110211222221212112212212221212111111112222111222112211211122212121221211211111111111111111111", "positions_angstrom": [[9.596, 7.342, 9.913], [6.463, 9.793, 5.128], [8.843, 8.984, 11.708], [7.145, 3.904, 5.509], [5.978, 1.59, 13.301], [9.308, 0.817, 8.872], [5.062, 9.721, 5.966], [4.737, 3.018, 6.052], [2.286, 0.317, 6.046], [1.471, 7.931, 7.315], [6.609, 5.971, 8.402], [3.157, 4.156, 7.782], [3.092, 0.241, 14.745], [2.991, 5.644, 14.035], [1.496, 8.207, 8.897], [3.374, 0.978, 13.298], [5.326, 6.929, 8.027], [5.747, 4.28, 6.244], [1.867, 4.792, 14.817], [3.699, 2.698, 7.242], [10.043, 8.774, 10.597], [4.568, 1.902, 11.112], [3.79, 0.089, 5.41], [4.767, 0.986, 12.468], [8.681, 3.822, 6.077], [6.807, 9.943, 8.396], [9.902, 10.028, 9.605], [2.681, 6.028, 12.466], [4.597, 8.189, 5.857], [6.177, 4.528, 7.795], [0.676, 4.201, 8.421], [3.61, 1.652, 9.819], [8.748, 3.639, 7.697], [8.982, 10.395, 5.189], [1.585, -0.327, 14.779], [7.146, 6.01, 9.918], [1.889, 9.407, 6.758], [8.011, 6.479, 7.681], [9.732, 2.193, 9.617], [7.668, 0.727, 8.893], [2.177, 4.214, 9.067], [4.516, 2.015, 8.461], [4.97, 9.975, 11.868], [9.978, 0.842, 7.405], [9.97, 1.032, 5.79], [5.452, 10.163, 7.506], [8.366, 7.775, 5.366], [2.437, 2.819, 9.878], [2.732, 6.909, 7.063], [3.808, 7.9, 10.7], [0.962, 0.732, 5.182], [2.861, 7.12, 14.76], [3.002, 0.142, 9.851], [3.475, 6.105, 11.034], [9.45, 2.54, 5.43], [2.49, 1.681, 6.92], [8.465, 6.435, 12.07], [7.912, 9.303, 5.707], [7.804, 7.94, 12.386], [6.221, 9.116, 9.673], [9.066, 6.73, 6.421], [8.684, 6.129, 10.454], [4.341, 6.862, 6.717], [4.889, 5.607, 5.812], [5.312, 8.717, 10.97], [9.337, 5.275, 5.739], [9.75, 3.677, 8.968], [6.29, 7.785, 11.848], [0.046, 7.358, 6.751], [2.393, 5.571, 9.929], [9.3, 4.667, 10.188], [7.828, 9.237, 7.341], [9.867, 8.707, 22.116], [4.798, 5.296, 19.991], [8.919, 3.352, 17.54], [0.479, -0.043, 21.837], [7.198, 6.956, 23.207], [6.047, 1.707, 23.647], [4.607, 1.705, 22.127], [3.239, 8.698, 23.589], [7.267, 2.054, 19.428], [0.794, 5.207, 23.652], [10.075, 5.114, 19.996], [6.047, 5.21, 23.647], [1.972, 3.029, 17.532], [2.08, 5.667, 18.751], [7.199, 3.457, 23.212], [3.237, 5.201, 23.6], [10.13, 9.087, 19.954], [0.48, 3.455, 21.84], [9.864, 1.707, 22.119], [0.367, 6.769, 18.85], [3.202, -0.045, 21.642], [5.727, 3.455, 21.831], [3.238, 1.697, 23.606], [10.631, 8.179, 17.346], [9.865, 5.207, 22.115], [4.647, 8.503, 19.956], [0.795, 1.704, 23.656], [3.9, 5.61, 17.0], [4.403, 1.936, 19.964], [2.023, 8.014, 19.431], [5.121, 0.451, 17.798], [3.517, 1.694, 17.952], [8.731, 8.525, 17.586], [2.014, 0.459, 18.568], [8.348, 0.375, 19.53], [5.728, 6.953, 21.821], [4.61, 5.203, 22.126], [3.204, 6.943, 21.641], [8.486, 1.71, 23.584], [7.024, 6.687, 19.816], [6.755, 4.607, 15.868], [10.63, 5.545, 17.106], [1.947, 6.952, 23.226], [1.945, 3.452, 23.232], [8.455, 3.457, 21.628], [7.314, 4.739, 19.579], [2.008, 4.814, 16.878], [8.454, -0.039, 21.627], [7.196, -0.043, 23.21], [4.959, 3.182, 17.673], [1.575, 9.806, 19.977], [8.486, 8.707, 23.577], [8.976, 3.522, 19.477], [9.846, 1.694, 20.014], [5.524, 9.13, 18.199], [3.202, 3.444, 21.648], [0.796, 8.704, 23.654], [4.612, 8.703, 22.118], [6.929, 9.126, 16.563], [1.947, -0.047, 23.228], [8.941, 0.098, 17.672], [0.483, 6.957, 21.832], [5.64, 3.41, 19.459], [6.047, 8.707, 23.64], [8.487, 5.211, 23.579], [8.731, 6.932, 18.808], [8.457, 6.955, 21.625], [7.339, 9.07, 19.292], [5.93, 6.97, 18.253], [5.725, -0.043, 21.825], [8.744, 4.879, 16.224], [3.755, 6.789, 18.906], [4.042, 8.063, 15.609], [5.222, 5.39, 15.839], [8.454, 7.035, 16.049], [7.796, 8.362, 13.905], [3.872, 8.267, 17.35], [6.568, 1.638, 15.927], [3.294, 1.332, 15.942], [4.825, 5.352, 11.001], [0.243, 1.628, 16.087], [2.317, 9.058, 10.156], [0.369, 7.944, 14.376], [9.313, 3.855, 14.797], [5.519, 7.096, 15.331], [0.984, 8.829, 11.332], [6.455, 4.117, 12.522], [4.254, 9.614, 14.901], [7.058, 7.849, 15.376], [4.435, 4.936, 14.277]]}, "run_times": ["melt and quench of 2 cells with the learned potential PET-MAD, 64 runs (162 atoms): 1,942 to 4,843 s each on 4 vCPUs (AMD EPYC, Intel Xeon).", "r²SCAN relaxation, 128 runs (162 atoms): 213 to 3,487 s each on 16 vCPUs (AMD EPYC, Intel Xeon).", "HSE06 single point, 4 runs (162 atoms): 489 to 642 s each on 16 vCPUs (AMD EPYC)."]}